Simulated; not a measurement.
{"formula": "Sc6Ir5Ga", "space_group": "Immm", "property": "relaxed structure and formation energy", "method": {"name": "r²SCAN", "program": "our DFT code", "known_error": "On alloys and other crystals with few anions or none in our tests, it missed measured formation enthalpies by 0.05 eV per atom and volumes by 1.5% on average. Its competing phases and elements may have used any of our builds. Put on one zero, their energies agreed within 0.13 meV per atom in nine of ten, but about one magnetic run in fifty ended in another state."}, "notes": ["A learned potential took the relaxation's first steps, and DFT finished it. No distortion of lower symmetry was looked for, except any that an order of spins or orbitals brings, so the crystal may be unstable against one.", "The values with spin–orbit coupling rest on a further run, with no atom moved. All the others leave it out. In our tests on six compounds, our DFT code and VASP differed by 0.01 eV per atom on average in the coupling's effect on the formation energy.", "The hull is built from a list of measured and predicted phases of these elements, in the same method. Most of those were relaxed by a learned potential and then loosely by DFT, which in a few left the potential's cell as it was.", "In our tests the cohesive energies of 22 transition metals missed by 0.4 eV per atom on average, and a compound carries its elements' errors in proportion.", "The states at the Fermi level are averaged over about 0.1 eV.", "A label such as Sc1 counts that element's sites, in the structure's order.", "The formation energy is relative to hcp Sc (ferromagnetic in r²SCAN, unlike the real metal; the moments lower that metal by about 40 meV per Sc atom), fcc Ir and α-Ga.", "Our list of phases has no other structure of this formula, so none was compared."], "structure": {"cell": {"a": 4.584, "b": 6.412, "c": 13.777}, "sites": [["Sc", "4g", 0, 0.2452, 0], ["Sc", "8l", 0, 0.2522, 0.3313], ["Ir", "2b", 0, 0.5, 0.5], ["Ir", "4i", 0, 0, 0.1665], ["Ir", "4j", 0.5, 0, 0.3344], ["Ga", "2c", 0.5, 0.5, 0]], "relaxed_in": "r²SCAN", "before_relaxation": {"source": "a calculated one from the Alexandria database", "space_group": "Immm", "cell": {"a": 4.629, "b": 6.402, "c": 13.91}, "sites": [["Sc", "4g", 0, 0.245, 0], ["Sc", "8l", 0, 0.2523, 0.3313], ["Ir", "2b", 0, 0.5, 0.5], ["Ir", "4i", 0, 0, 0.1666], ["Ir", "4j", 0.5, 0, 0.3346], ["Ga", "2c", 0.5, 0.5, 0]]}}, "values": {"formation_energy_eV_per_atom": -1.036, "energy_above_hull_meV_per_atom": 13, "cohesive_energy_eV_per_atom": 6.25, "band_gap_eV": 0.0, "states_at_fermi_level_per_eV_per_atom": 0.18, "unenhanced_sommerfeld_coefficient_mJ_per_K2_per_mol_of_atoms": 0.43, "density_g_per_cm3": 10.67, "volume_Å3_per_atom": 16.87, "magnetic_order": "none", "formation_energy_with_spin_orbit_eV_per_atom": -1.022, "band_gap_with_spin_orbit_eV": 0.0, "states_at_fermi_level_with_spin_orbit_per_eV_per_atom": 0.17, "dimensions_of_bonding": 3, "is_polar": false, "nearest_neighbours_Å": {"Sc–Ir": 2.78, "Sc–Ga": 2.81}, "neighbours": {"Sc1": "6 Ir (4 at 2.78 and 2 at 2.81 Å), 2 Ga at 2.81 Å and 6 Sc (1 at 3.14, 4 at 3.26 and 1 at 3.27 Å)", "Sc2": "7 Ir (1 at 2.78, 3 at 2.79 and 3 at 2.81 Å), 1 Ga at 2.83 Å and 6 Sc at 3.18 to 3.26 Å", "Ir1": "8 Sc (4 at 2.78 and 4 at 2.81 Å), 2 Ga at 3.21 Å and 4 Ir at 3.24 Å", "Ir2": "8 Sc (2 at 2.78 and 6 at 2.79 Å) and 6 Ir (2 at 3.21, 2 at 3.24 and 2 at 3.26 Å)", "Ir3": "8 Sc (2 at 2.78 and 6 at 2.81 Å), 4 Ir (2 at 3.21 and 2 at 3.26 Å) and 2 Ga at 3.23 Å", "Ga": "8 Sc (4 at 2.81 and 4 at 2.83 Å) and 6 Ir (2 at 3.21 and 4 at 3.23 Å)"}, "lowest_mixture_of_other_formulas": [{"formula": "ScIr", "space_group": "Pm-3m", "share_of_atoms": 0.833, "formation_energy_eV_per_atom": -1.122, "structure_is_from": "the Materials Project"}, {"formula": "ScGa", "space_group": "Cmcm", "share_of_atoms": 0.167, "formation_energy_eV_per_atom": -0.683, "structure_is_from": "the Materials Project"}], "energy_above_that_mixture_meV_per_atom": 13}, "notes_on_the_results": {"notes": ["The relaxed crystal is itself among the listed phases, one from Alexandria.", "No lower state came from starting with parallel spins."]}, "run_times": {"relaxation_and_ground_state": ["The learned potential PET-MAD, first guess at the structure, which DFT may not use (12 atoms): 10 s on 4 vCPUs (AMD EPYC).", "Our DFT code, r²SCAN single point, 4 runs (12 atoms): from 14 s (160 k-points, light settings) to 20 s (160 k-points, spin-polarised, light settings) on 4 vCPUs (AMD EPYC), summing to 69 s.", "Our DFT code, r²SCAN single point (12 atoms, 480 k-points): 12 s on 16 vCPUs (AMD EPYC).", "Our DFT code, r²SCAN relaxation (12 atoms, 192 k-points, 4 steps): 11 s on 16 vCPUs (AMD EPYC).", "Our DFT code, r²SCAN single point with band energies (12 atoms, 240 k-points, bands at 193 k-points): 12 s on 16 vCPUs (AMD EPYC).", "Our DFT code, r²SCAN single point with density of states (12 atoms, 135 k-points, 1,080-point k-mesh for the density of states): 11 s on 16 vCPUs (AMD EPYC).", "Our DFT code, r²SCAN+SOC single point with density of states (12 atoms, 135 k-points, 1,080-point k-mesh for the density of states): 54 s on 16 vCPUs (AMD EPYC).", "Together these used 32 vCPU-minutes."]}}